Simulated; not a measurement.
{"formula": "YIr2In7", "space_group": "I4/mmm", "property": "orbital make-up of the electronic states", "method": {"name": "r²SCAN, with Löwdin's projections of the states", "program": "our DFT code", "known_error": "In our tests on 61 crystals, our DFT code and VASP agreed within 0.05 eV on a centre and 1 point on a share nine times in ten, but another choice of orbitals often changes a share by 10 to 60% of itself, and typically moves a centre by 0.1 eV, or by 0.3 for an early metal's d and 0.7 for a metal's p."}, "notes": ["Our DFT code projects the states on free atoms' orbitals, made orthogonal by Löwdin's method, and our own script averages over energy, so counts and shares are approximate.", "A shell's centre is the mean energy of the middle 80% of its filled states, over all its element's atoms, and its marks are the means around their 10% and 90% points. Its count includes its share of the bonds, so a formally empty shell has one too.", "Energies are from the Fermi level, and states are counted down to −12 eV, or −17 for Y 4d, In 5s and In 5p. A shell may have gaps between its marks, so its centre is a mean and needn't be a level. Weight in a distant band can pull a mark far out, and the centre too.", "Densities of states are of both spins, and are converged to about 5%, except beside narrow peaks and in dips. Those at the Fermi level are averaged over about 0.1 eV, so beside a steep edge they take in its tail.", "The rest of the states lies in shells that aren't named, such as most elements' outer s, or in no orbital, as between the atoms. Most metals' empty p shells aren't projected on, so their neighbours' counts and shares take in part of that weight.", "The d shell of Y is wide enough to take in part of the neighbours' states, so its weight in the filled states and at the Fermi level can be too high.", "These states are calculated without spin–orbit coupling, which would split In 5p and Ir 5d."], "values": {"filled_shells": {"Y 4d": {"electrons_per_atom": 2.3, "centre_eV": -2.24, "lower_mark_eV": -6.1, "upper_mark_eV": -0.3}, "Ir 5d": {"electrons_per_atom": 8.2, "centre_eV": -2.35, "lower_mark_eV": -4.1, "upper_mark_eV": -0.9}, "In 5s": {"electrons_per_atom": 1.1, "centre_eV": -5.76, "lower_mark_eV": -8.6, "upper_mark_eV": -2.3}, "In 5p": {"electrons_per_atom": 1.9, "centre_eV": -3.31, "lower_mark_eV": -7.4, "upper_mark_eV": -0.6}}, "states_at_the_fermi_level_per_eV_per_atom": 0.47, "mean_states_per_eV_per_atom_in_ranges_from_the_fermi_level": {"−1.5 to 0 eV": 0.55, "−0.3 to 0 eV": 0.51, "0 to 0.3 eV": 0.38, "0 to 1.5 eV": 0.33}, "shares_at_the_fermi_level_percent": {"In 5p": 47, "Ir 5d": 27, "Y 4d": 15, "In 5s": 7, "the rest": 5}, "states_at_the_fermi_level_per_eV_per_atom_of_its_element": {"Y 4d": 0.7, "Ir 5d": 0.62, "In 5s": 0.047, "In 5p": 0.31}}, "structure": {"cell": {"a": 4.562, "c": 21.715}, "sites": [["Y", "2a", 0, 0, 0], ["Ir", "4e", 0, 0, 0.1728], ["In", "2b", 0, 0, 0.5], ["In", "4d", 0, 0.5, 0.25], ["In", "8g", 0, 0.5, 0.1078]], "relaxed_in": "r²SCAN", "starting_structure": "a calculated one, made by putting other elements into a structure from the Materials Project or the Crystallography Open Database and relaxing it with the learned potential PET-OMat"}, "ground_state": {"method": "r²SCAN", "program": "our DFT code", "energy_above_hull_meV_per_atom": 12, "magnetic_order": "none"}, "notes_on_the_results": {"notes": ["Within 1.5 eV of the Fermi level the density of states, per eV and atom and averaged over about 0.1 eV, is highest (0.64) at −0.85 eV. Within 1.5 eV of the Fermi level it is lowest (0.24) at +0.70 eV."]}, "run_times": {"this_property": ["Our DFT code, r²SCAN single point with density of states (10 atoms, 8×8×8 k-mesh, 15×15×15 k-mesh for the density of states): 39 s on 16 vCPUs (AMD EPYC)."]}}